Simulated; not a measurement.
{"material": "amorphous SiO₂/largely crystalline HfO₂ with an oxide layer of Th, at 3.6×10¹⁴ cations/cm²", "family": "thinner and thicker dipole layers between amorphous silica and largely crystalline hafnia", "design": {"dopant": "Th", "codopant": null, "share": 50, "cations": 4}, "added_cations_1e14_per_cm2": {"Th": 3.63}, "method": "Learned potentials made this structure. NEP89 quenched the two films, and PET-MAD relaxed them, and then, with every mass set to 25 u, melted the middle of the stack at 5000 K, held it at 3200 K for 4.5 ps, cooled it to 1400 K in 9 ps and then to 100 K, and relaxed it. r²SCAN at 500 eV (PAW, Γ point, dipole correction) then relaxed it for up to 12 steps, towards 0.12 eV/Å. Atoms tagged 0 stayed where the potentials put them, and those tagged 2 moved as one body. The undoped stacks' and crystalline oxides' values were calculated beforehand in the DFT code, with the same PAW files. A threshold shift is the vacuum step of a blank, which is the same stack with a layer of HfO₂, less this stack's. The blank's layer has as many cations as this one. What HSE06 adds to the blank is taken from a blank with eight. No cell was tested for whether bonds still join the silica to the hafnia.", "check_against_measurements": "At this dose the method failed its check. With La, Al and Y, mean shifts from the blank were 0.165 V off, where predicting no shift gives 0.166, though the three came out in the measured order. From the stack with no layer, which wasn't the check's zero, they were 0.05 V off. The measured values were interpolated or scaled from other doses, and the other elements and quantities are unchecked at this one. No measured shift was compared for Th.", "limits": "There is no silicon channel, gate metal or fixed charge, and the layer was put at the interface by hand. The potentials have no explicit long-range electrostatics. PET-MAD's energies favour large dipoles more than r²SCAN's do, so it probably exaggerates differences between layers. The slab's free faces can set its gap. The melt's height is fixed by an assumed volume for each oxide, which the added thickness mostly repeats.", "note": "This is one small glass. Its step scatters from glass to glass by 0.6 to 1.2 V, depending on the layer, so only the mean of many is a prediction. A state's shares are as the DFT code divides it among the atoms, and another division would give other shares.", "zero_of_the_shifts": "The blank only adds HfO₂ to HfO₂, which should shift nothing, yet its vacuum step lies 0.21 ± 0.05 V from that of the stack with no layer, for an unknown cause. So the zero of these shifts is unsure by about that much, and those from the blank were mostly more negative than the measured ones.", "threshold_shift_of_all_cells_V": {"mean": -0.391, "standard_error": 0.071, "cells": 128, "mean_from_the_stack_with_no_layer": -0.178}, "r2SCAN": {"vacuum_step_hafnia_less_silica_eV": -1.84, "slab_gap_eV": 4.041, "highest_filled_state_shares": {"Si": 0.01, "O": 0.85, "Hf": 0.01, "Th": 0.13}, "lowest_empty_state_shares": {"Si": 0.0, "O": 0.39, "Hf": 0.61, "Th": 0.0}, "threshold_shift_V": 0.281, "largest_force_left_eV_per_angstrom": 0.097, "dopants": {"Th": {"effective_coordination_number": 5.63, "oxygen_bond_angstrom": 2.316, "share_of_its_oxygens_on_Si": 0.48, "share_of_its_oxygens_on_Hf": 0.67}}, "Si_O_Si_bridges": 41, "oxygens_on_one_Si": 14, "O_O_bonds": 0}, "structure_from_the_learned_potentials": {"cell_angstrom": [10.5, 10.5, 28.0], "elements": "Si O Si O Si O Si Si O O O Si O Si O O O Si O O O O Si O Si O O O O Si O O O O O O Si Si Si Si Si O O O O O Si O O O O O O O O O Si O O O Si Si O O O Si O Si O O Si Si O O Hf Hf O O Hf O Hf O O O O Hf Hf O Hf O Hf O O Hf O O O O O Hf O Hf O O O O Hf O O O O Hf O O Hf O O Hf Hf O O Hf O Hf Hf O Hf O O O Hf O O O Hf O O O O O O Hf Hf O O O O Th O O O Th Th Th O O", "tags": "010100001111110111111101100110010010111010000111100000100001010011010010121221122121122112221112211121211111221211112211122212121221221222121222111111111111", "positions_angstrom": [[3.743, 9.258, 7.169], [7.36, 5.174, 10.53], [0.996, 9.025, 6.328], [2.657, 4.837, 14.36], [5.669, 6.847, 7.335], [3.729, 0.395, 7.383], [1.188, 6.043, 6.008], [9.689, 3.949, 5.777], [7.403, 1.824, 14.878], [5.932, 10.409, 16.361], [8.18, 7.83, 10.543], [8.682, 1.303, 9.238], [3.132, 4.525, 9.939], [1.839, 5.514, 10.346], [6.398, 7.084, 8.76], [6.982, 6.199, 15.5], [5.491, 3.338, 10.661], [9.207, 9.55, 13.99], [0.467, 4.772, 9.806], [9.027, 10.468, 10.084], [7.24, 3.235, 12.5], [1.775, 5.541, 11.971], [3.985, 4.706, 6.13], [10.084, 0.358, 14.472], [1.652, 5.858, 13.541], [5.349, 4.508, 5.204], [6.988, 3.467, 7.037], [8.298, 2.65, 10.172], [3.402, 9.668, 14.357], [10.188, 5.199, 8.442], [9.614, 4.097, 7.404], [7.597, 9.861, 14.368], [8.946, 6.193, 8.727], [3.477, 3.138, 6.368], [1.999, 0.821, 12.528], [4.702, 2.614, 8.45], [7.105, 3.574, 10.888], [2.667, 0.44, 11.074], [4.062, 3.112, 9.879], [4.295, 1.884, 7.065], [8.352, 9.369, 11.078], [2.595, 9.152, 6.02], [4.532, 5.652, 7.38], [8.241, 4.316, 5.071], [0.747, 9.041, 7.938], [3.094, 1.898, 10.4], [2.79, 8.339, 15.069], [9.308, 9.295, 12.403], [0.734, 2.761, 14.801], [8.18, 1.117, 6.033], [0.695, 7.567, 5.661], [9.844, 1.242, 8.043], [0.072, 10.287, 5.839], [0.232, 5.026, 5.191], [1.65, 9.93, 10.233], [2.716, 5.594, 5.604], [6.854, 4.629, 5.886], [5.634, 1.477, 6.253], [7.288, 1.22, 8.444], [6.926, 9.956, 11.445], [9.772, 1.103, 6.391], [7.284, 0.321, 15.66], [5.046, 8.304, 6.832], [3.22, 8.6, 8.562], [1.692, 7.13, 9.926], [7.675, 6.554, 9.664], [6.85, 6.189, 6.396], [1.753, 8.645, 9.22], [0.929, 5.877, 7.619], [10.278, 2.436, 5.593], [6.365, 2.603, 13.733], [7.044, 1.832, 6.948], [3.494, 10.143, 17.513], [3.116, 3.059, 20.916], [0.566, 7.948, 17.374], [1.867, 6.55, 22.502], [5.97, 4.805, 22.926], [8.569, 0.418, 16.655], [5.391, 10.025, 18.31], [0.721, 4.801, 22.929], [1.868, 3.053, 22.502], [4.682, 5.162, 16.651], [8.366, 3.052, 20.916], [0.2, 5.709, 14.212], [9.356, 6.704, 17.122], [9.779, 8.301, 21.398], [7.118, 3.053, 22.503], [8.114, 2.966, 17.299], [3.689, 2.906, 18.474], [0.723, 8.301, 22.923], [4.53, 8.305, 21.398], [5.645, 10.054, 21.113], [7.035, 0.744, 18.926], [7.342, 2.669, 19.035], [2.414, 7.297, 13.838], [0.723, 1.303, 22.925], [8.364, 6.556, 20.916], [7.063, 5.259, 18.324], [1.856, 1.72, 18.935], [6.622, 4.328, 16.567], [3.164, 4.806, 22.874], [8.14, 6.831, 18.796], [0.393, 6.549, 21.113], [4.438, 1.14, 19.327], [3.917, 7.611, 15.968], [9.722, 4.753, 19.361], [8.837, 10.142, 18.634], [1.926, 8.111, 18.769], [0.395, 3.053, 21.112], [3.114, 10.052, 20.915], [4.669, 8.352, 19.224], [9.78, 4.801, 21.399], [2.982, 2.655, 16.472], [9.671, 8.243, 19.228], [9.353, 2.471, 15.649], [3.986, 10.058, 11.275], [8.415, 1.306, 22.874], [1.866, 10.051, 22.5], [1.766, 4.178, 16.128], [4.387, 4.68, 19.344], [7.294, 8.651, 18.365], [9.78, 1.304, 21.398], [5.972, 1.303, 22.928], [7.116, 6.554, 22.501], [0.43, 3.217, 18.902], [3.165, 8.303, 22.873], [2.192, 10.233, 18.91], [3.164, 1.305, 22.868], [5.799, 3.826, 14.631], [8.412, 4.804, 22.871], [4.53, 4.804, 21.399], [1.618, 6.273, 16.774], [8.415, 8.304, 22.874], [8.364, 10.055, 20.917], [8.981, 6.255, 15.209], [5.644, 3.054, 21.114], [3.115, 6.554, 20.916], [5.973, 8.306, 22.925], [8.567, 4.218, 15.202], [0.391, 10.052, 21.112], [9.522, 1.564, 19.278], [4.532, 1.303, 21.397], [7.118, 10.054, 22.503], [5.644, 6.555, 21.111], [9.445, 8.159, 14.769], [2.084, 4.29, 18.302], [5.678, 2.94, 17.859], [5.35, 9.708, 12.9], [0.339, 10.028, 17.928], [5.304, 1.478, 13.397], [5.466, 7.486, 13.125], [1.894, 0.87, 14.661], [4.838, 6.021, 14.484], [3.564, 6.484, 18.271], [1.468, 8.928, 15.789], [0.061, 3.381, 16.991]]}, "structure_after_r2SCAN": {"cell_angstrom": [10.5, 10.5, 28.0], "elements": "Si O Si O Si O Si Si O O O Si O Si O O O Si O O O O Si O Si O O O O Si O O O O O O Si Si Si Si Si O O O O O Si O O O O O O O O O Si O O O Si Si O O O Si O Si O O Si Si O O Hf Hf O O Hf O Hf O O O O Hf Hf O Hf O Hf O O Hf O O O O O Hf O Hf O O O O Hf O O O O Hf O O Hf O O Hf Hf O O Hf O Hf Hf O Hf O O O Hf O O O Hf O O O O O O Hf Hf O O O O Th O O O Th Th Th O O", "tags": "010100001111110111111101100110010010111010000111100000100001010011010010121221122121122112221112211121211111221211112211122212121221221222121222111111111111", "positions_angstrom": [[3.743, 9.258, 7.169], [7.374, 5.202, 10.545], [0.996, 9.025, 6.328], [2.709, 4.89, 14.257], [5.669, 6.847, 7.335], [3.729, 0.395, 7.383], [1.188, 6.043, 6.008], [9.689, 3.949, 5.777], [7.391, 1.826, 14.766], [5.939, 10.404, 16.218], [8.188, 7.852, 10.528], [8.688, 1.31, 9.229], [3.141, 4.576, 9.869], [1.837, 5.538, 10.286], [6.398, 7.084, 8.76], [7.009, 6.23, 15.38], [5.48, 3.404, 10.638], [9.265, 9.598, 13.942], [0.466, 4.766, 9.796], [9.085, 10.48, 10.059], [7.261, 3.18, 12.427], [1.795, 5.552, 11.903], [3.985, 4.706, 6.13], [10.097, 0.446, 14.386], [1.689, 5.902, 13.455], [5.349, 4.508, 5.204], [6.988, 3.467, 7.037], [8.308, 2.685, 10.117], [3.452, 9.699, 14.229], [10.188, 5.199, 8.442], [9.614, 4.097, 7.404], [7.635, 9.868, 14.259], [8.946, 6.193, 8.727], [3.477, 3.138, 6.368], [2.035, 0.86, 12.472], [4.702, 2.614, 8.45], [7.109, 3.592, 10.839], [2.674, 0.494, 11.012], [4.053, 3.159, 9.848], [4.295, 1.884, 7.065], [8.403, 9.389, 11.054], [2.595, 9.152, 6.02], [4.532, 5.652, 7.38], [8.241, 4.316, 5.071], [0.747, 9.041, 7.938], [3.051, 1.974, 10.357], [2.826, 8.386, 14.942], [9.38, 9.277, 12.365], [0.759, 2.843, 14.599], [8.18, 1.117, 6.033], [0.695, 7.567, 5.661], [9.844, 1.242, 8.043], [0.072, 10.287, 5.839], [0.232, 5.026, 5.191], [1.646, 9.969, 10.204], [2.716, 5.594, 5.604], [6.854, 4.629, 5.886], [5.634, 1.477, 6.253], [7.288, 1.22, 8.444], [7.006, 10.039, 11.417], [9.772, 1.103, 6.391], [7.299, 0.326, 15.546], [5.046, 8.304, 6.832], [3.22, 8.6, 8.562], [1.663, 7.154, 9.901], [7.682, 6.572, 9.66], [6.85, 6.189, 6.396], [1.752, 8.67, 9.216], [0.929, 5.877, 7.619], [10.278, 2.436, 5.593], [6.346, 2.594, 13.644], [7.044, 1.832, 6.948], [3.51, 10.216, 17.357], [3.162, 3.053, 20.747], [0.569, 7.958, 17.198], [1.913, 6.544, 22.334], [6.016, 4.799, 22.757], [8.577, 0.398, 16.533], [5.424, 10.04, 18.163], [0.767, 4.795, 22.76], [1.914, 3.047, 22.333], [4.747, 5.204, 16.529], [8.411, 3.046, 20.748], [0.247, 5.75, 14.137], [9.391, 6.652, 16.973], [9.825, 8.295, 21.229], [7.163, 3.047, 22.334], [8.164, 2.956, 17.12], [3.736, 2.894, 18.278], [0.769, 8.295, 22.754], [4.576, 8.299, 21.229], [5.69, 10.048, 20.944], [7.07, 0.754, 18.767], [7.387, 2.692, 18.851], [2.43, 7.35, 13.713], [0.768, 1.297, 22.756], [8.41, 6.55, 20.747], [7.145, 5.193, 18.225], [1.922, 1.711, 18.788], [6.674, 4.336, 16.42], [3.21, 4.8, 22.706], [8.182, 6.813, 18.632], [0.439, 6.543, 20.944], [4.508, 1.165, 19.169], [3.94, 7.639, 15.839], [9.803, 4.744, 19.197], [8.86, 10.141, 18.481], [1.947, 8.116, 18.584], [0.441, 3.047, 20.943], [3.16, 10.046, 20.746], [4.675, 8.369, 19.065], [9.826, 4.795, 21.23], [2.995, 2.663, 16.263], [9.708, 8.222, 19.064], [9.395, 2.482, 15.434], [4.02, 10.144, 11.14], [8.46, 1.3, 22.705], [1.912, 10.045, 22.331], [1.75, 4.198, 15.969], [4.417, 4.652, 19.181], [7.327, 8.633, 18.211], [9.826, 1.298, 21.23], [6.018, 1.297, 22.759], [7.162, 6.548, 22.332], [0.482, 3.186, 18.745], [3.21, 8.297, 22.704], [2.208, 10.211, 18.753], [3.21, 1.299, 22.699], [5.822, 3.853, 14.51], [8.457, 4.798, 22.702], [4.576, 4.798, 21.23], [1.638, 6.282, 16.636], [8.461, 8.298, 22.706], [8.41, 10.049, 20.748], [8.988, 6.293, 15.063], [5.69, 3.048, 20.945], [3.161, 6.548, 20.747], [6.019, 8.3, 22.756], [8.613, 4.255, 15.052], [0.437, 10.046, 20.944], [9.565, 1.553, 19.123], [4.578, 1.297, 21.228], [7.164, 10.048, 22.335], [5.689, 6.549, 20.942], [9.528, 8.238, 14.78], [2.122, 4.273, 18.112], [5.721, 2.926, 17.661], [5.361, 9.742, 12.776], [0.362, 10.032, 17.776], [5.233, 1.512, 13.338], [5.513, 7.537, 13.008], [1.982, 0.937, 14.609], [4.881, 6.062, 14.361], [3.563, 6.47, 18.123], [1.515, 8.974, 15.665], [0.122, 3.23, 16.84]]}, "run_times": ["melt and quench of 2 cells with the learned potential PET-MAD, 64 runs (156 atoms): 2,173 to 4,870 s each on 4 vCPUs (AMD EPYC, Intel Xeon).", "r²SCAN relaxation, 128 runs (156 atoms): 116 to 802 s each on 16 vCPUs (AMD EPYC, Intel Xeon).", "HSE06 single point, 4 runs (156 atoms): 356 to 681 s each on 16 vCPUs (AMD EPYC, Intel Xeon)."]}